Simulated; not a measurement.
{"formula": "Ca4Ni2RhC5", "space_group": "C2/m", "property": "plasma frequency and Fermi velocity", "method": {"name": "r²SCAN", "program": "The DFT code and BoltzTraP2 26.3.1", "known_error": "In our tests on 28 metals, its plasma frequencies missed the measured ones by 13% in the median and were mostly too high, most of all in the magnets Fe and FeSn, at 1.7 and 2.6 times the measured."}, "notes": ["BoltzTraP2 interpolated the bands from 2240 irreducible k-points. The sums over the Fermi surface are at 300 K, without spin–orbit coupling. The plasma frequency is Drude's, unscreened. All electrons are taken to have one mean free path λ, which isn't calculated. Correlations that make electrons heavier are left out."], "structure": {"cell": {"a": 11.033, "b": 3.918, "c": 9.66, "beta": 113.18}, "sites": [["Ca", "4i", 0.0991, 0, 0.3938], ["Ca", "4i", 0.2526, 0, 0.8365], ["Ni", "4i", 0.4577, 0, 0.1651], ["Rh", "2a", 0, 0, 0], ["C", "2b", 0, 0.5, 0], ["C", "4i", 0.3263, 0, 0.3908], ["C", "4i", 0.3967, 0, 0.3113]], "relaxed_in": "r²SCAN", "starting_structure": "a calculated one, made by putting other elements into a structure from the Materials Project or the Crystallography Open Database and relaxing it with the learned potential PET-OMat"}, "values": {"plasma_frequency_eV": 1.77, "rms_fermi_velocity_1e5_m_per_s": 2.95, "resistivity_times_mean_free_path_1e-16_ohm_m2": 57.6, "lowest_plasma_frequency_eV": 0.4, "highest_plasma_frequency_eV": 2.82, "resistivity_times_mean_free_path_along_best_axis_1e-16_ohm_m2": 26.7, "resistivity_times_mean_free_path_along_worst_axis_1e-16_ohm_m2": 440}, "ground_state": {"method": "r²SCAN", "program": "dft", "energy_above_hull_meV_per_atom": 20, "magnetic_order": "none"}, "notes_on_the_results": {"notes": ["The plasma frequency is 2.82 eV along b, 1.11 at 2° from c and 0.40 at 2° from the normal to the bc plane, with a root mean square of 1.77. On their own k-mesh, these sums have 0.22 states per eV and atom at the Fermi level.", "The resistivity times λ is 26.7 × 10⁻¹⁶ Ω m² along b, 81.5 at 5° from c and 440 at 5° from the normal to the bc plane, with a harmonic mean of 57.6."]}, "run_times": {"this_property": ["r²SCAN single point with band energies, 8 runs (12 atoms, 240 k-points): from 16 s (bands at 111 k-points) to 41 s (bands at 1,120 k-points) on 16 vCPUs (AMD EPYC), summing to 3.5 min.", "BoltzTraP2, band interpolation and Boltzmann transport, 4 runs (12 atoms, 3 bands): from 5 s (111 irreducible k-points) to 24 s (2,240 irreducible k-points) on 4 vCPUs (AMD EPYC), summing to 40 s.", "Together these used 59 vCPU-minutes."]}}